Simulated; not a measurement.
{"formula": "AlTiO3", "space_group": "P1", "property": "electric field gradients and quadrupole couplings", "method": {"name": "r²SCAN+U (U = 1.4 eV on Ti)", "program": "dft", "known_error": "In our tests on 74 crystals, none a known magnet or with a U, 83 quadrupole couplings lay typically 10% from the measured ones, but small ones can be far off, and in four salts with nearly degenerate d orbitals Fe's Mössbauer splittings were mostly 1.6 to 3 times too large."}, "notes": ["The gradients are for atoms at rest. Vzz is the tensor's principal value of largest size. A coupling is the size of eQVzz/h, for the isotope's tabulated quadrupole moment Q (Stone, IAEA, INDC(NDS)-0833, 2021). A site's number counts its element's sites in the structure's order.", "The gradients are those of the magnetic state, whose order, uneven filling of the orbitals or slight distortion can give a site a gradient or an asymmetry that the structure's symmetry forbids. Where it makes a site's atoms differ, the largest is given. An NQR line leaves out the hyperfine field of that order, which would split it.", "The remaining notes are on the crystal's structure and ground state.", "The crystal's structure is within 0.1 Å of space group P-1.", "r²SCAN+U can choose the wrong magnetic order, or give one to a crystal that really has none.", "A U can give moments to a compound with one d electron that really has none, as it does the metal SrVO₃, and VO₂, whose ions really pair.", "With a U, an order of the d orbitals can distort a crystal far more than it really does."], "caution": "Some of these results are doubtful; see the notes after them.", "values": {"sites": {"Al1": {"Vzz_1e21_V_per_m2": 0.77, "asymmetry": 0.56, "Vzz_axis": "at 83° to its shortest bond (to O)", "isotope": "27Al", "quadrupole_coupling_size_MHz": 2.74, "highest_NQR_line_MHz": 0.78}, "Al2": {"Vzz_1e21_V_per_m2": 0.89, "asymmetry": 0.52, "Vzz_axis": "at 78° to its shortest bond (to O)", "isotope": "27Al", "quadrupole_coupling_size_MHz": 3.15, "highest_NQR_line_MHz": 0.902}, "Ti1": {"Vzz_1e21_V_per_m2": 4.93, "asymmetry": 0.28, "isotope": "49Ti", "quadrupole_coupling_size_MHz": 29.4, "highest_NQR_line_MHz": 6.26}, "Ti2": {"Vzz_1e21_V_per_m2": 6.4, "asymmetry": 0.17, "isotope": "49Ti", "quadrupole_coupling_size_MHz": 38.2, "highest_NQR_line_MHz": 8.16}, "O1": {"Vzz_1e21_V_per_m2": -3.49, "asymmetry": 0.53, "isotope": "17O", "quadrupole_coupling_size_MHz": 2.16, "highest_NQR_line_MHz": 0.618}, "O2": {"Vzz_1e21_V_per_m2": -3.15, "asymmetry": 0.59, "isotope": "17O", "quadrupole_coupling_size_MHz": 1.95, "highest_NQR_line_MHz": 0.552}, "O3": {"Vzz_1e21_V_per_m2": -3.05, "asymmetry": 0.83, "isotope": "17O", "quadrupole_coupling_size_MHz": 1.89, "highest_NQR_line_MHz": 0.514}, "O4": {"Vzz_1e21_V_per_m2": -3.16, "asymmetry": 0.66, "isotope": "17O", "quadrupole_coupling_size_MHz": 1.96, "highest_NQR_line_MHz": 0.548}, "O5": {"Vzz_1e21_V_per_m2": -2.73, "asymmetry": 0.17, "isotope": "17O", "quadrupole_coupling_size_MHz": 1.69, "highest_NQR_line_MHz": 0.505}, "O6": {"Vzz_1e21_V_per_m2": -2.92, "asymmetry": 0.3, "isotope": "17O", "quadrupole_coupling_size_MHz": 1.81, "highest_NQR_line_MHz": 0.533}}}, "structure": {"cell": {"a": 4.926, "b": 4.933, "c": 5.328, "alpha": 63.46, "beta": 63.83, "gamma": 60.21}, "sites": [["Al", "1a", 0, 0, 0], ["Al", "1a", 0.304, 0.3042, 0.0909], ["Ti", "1a", 0.5147, 0.501, 0.4852], ["Ti", "1a", 0.7854, 0.8113, 0.6062], ["O", "1a", 0.1071, 0.706, 0.8117], ["O", "1a", 0.2079, 0.5892, 0.289], ["O", "1a", 0.3817, 0.0915, 0.8099], ["O", "1a", 0.6009, 0.9256, 0.2713], ["O", "1a", 0.7114, 0.376, 0.8074], ["O", "1a", 0.9366, 0.199, 0.2772]], "relaxed_in": "r²SCAN+U (U = 1.4 eV on Ti)", "starting_structure": "a calculated one from the Alexandria database"}, "ground_state": {"method": "r²SCAN+U", "program": "dft", "energy_above_hull_meV_per_atom": 32, "magnetic_order": "antiferromagnetic"}, "notes_on_the_results": {"notes": ["By Löwdin's projections, Al1's p orbital along the axis of Vzz holds 0.43 electrons, and the two across it 0.43 each on average; Al2's p orbital along the axis of Vzz holds 0.43 electrons, and the two across it 0.43 each on average. These counts move charge from anions to cations, so they compare only between sites with like neighbours, and to about 0.03 electron. In our tests an imbalance of under 0.2 electron followed the gradient poorly.", "Where the asymmetry is near 1, Vzz's sign and axis say little.", "The remaining notes are on the crystal's structure and ground state.", "The crystal's relaxation began in space group R-3 with 10 atoms in the primitive cell, and didn't keep that symmetry.", "The electrons with a U may settle in several states, and this is the lowest that a search found in this cell."]}, "run_times": {"this_property": ["r²SCAN+U single point with electric field gradients (20 atoms, 224 k-points, spin-polarised): 36 s on 16 vCPUs (AMD EPYC).", "r²SCAN+U single point (20 atoms, 224 k-points, spin-polarised): 42 s on 16 vCPUs (AMD EPYC).", "Together these used 21 vCPU-minutes."]}}